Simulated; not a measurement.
{"formula": "BaMg10Zn2", "space_group": "Fmmm", "property": "orbital make-up of the electronic states", "method": {"name": "r²SCAN, with Löwdin's projections of the states", "program": "our DFT code", "known_error": "In our tests on 61 crystals, our DFT code and VASP agreed within 0.05 eV on a centre and 1 point on a share nine times in ten, but another choice of orbitals often changes a share by 10 to 60% of itself, and typically moves a centre by 0.1 eV, or by 0.3 for an early metal's d and 0.7 for a metal's p."}, "notes": ["Our DFT code projects the states on free atoms' orbitals, made orthogonal by Löwdin's method, and our own script averages over energy, so counts and shares are approximate.", "A shell's centre is the mean energy of the middle 80% of its filled states, over all its element's atoms, and its marks are the means around their 10% and 90% points. Its count includes its share of the bonds, so a formally empty shell has one too.", "In our tests against measurement (in arXiv:1505.05245 and arXiv:2007.11150), r²SCAN put the d states of Zn and Cd 1.6 to 3.2 eV too high.", "Energies are from the Fermi level, and states are counted down to −17 eV. A shell may have gaps between its marks, so its centre is a mean and needn't be a level. Weight in a distant band can pull a mark far out, and the centre too.", "Densities of states are of both spins, and are converged to about 5%, except beside narrow peaks and in dips. Those at the Fermi level are averaged over about 0.1 eV, so beside a steep edge they take in its tail.", "The empty d shell of Ba is projected on for the shares, and not for the counts.", "The d shell of Ba is wide enough to take in part of the neighbours' states, so its weight at the Fermi level can be too high.", "These states are calculated without spin–orbit coupling, which would split Ba 5p."], "caution": "Some of these results are doubtful; see the notes after them.", "structure": {"cell": {"a": 5.759, "b": 14.459, "c": 14.631}, "sites": [["Ba", "4a", 0, 0, 0], ["Mg", "8e", 0.25, 0.25, 0], ["Mg", "16m", 0, 0.1061, 0.3826], ["Mg", "16m", 0, 0.1716, 0.1818], ["Zn", "8d", 0.25, 0, 0.25]], "relaxed_in": "r²SCAN", "starting_structure": "a calculated one from the Alexandria database"}, "values": {"filled_shells": {"Ba 5p": {"electrons_per_atom": 6.0, "centre_eV": -13.6, "lower_mark_eV": -13.6, "upper_mark_eV": -13.6}, "Zn 3d": {"electrons_per_atom": 10.0, "centre_eV": -7.41, "lower_mark_eV": -7.6, "upper_mark_eV": -7.2}}, "states_at_the_fermi_level_per_eV_per_atom": 0.39, "mean_states_per_eV_per_atom_in_ranges_from_the_fermi_level": {"−1.5 to 0 eV": 0.44, "−0.3 to 0 eV": 0.45, "0 to 0.3 eV": 0.4, "0 to 1.5 eV": 0.37}, "shares_at_the_fermi_level_percent": {"Ba 5d": 22, "the rest": 78}, "states_at_the_fermi_level_per_eV_per_atom_of_its_element": {"Ba 5d": 1.09, "Zn 3d": 0.004}}, "ground_state": {"method": "r²SCAN", "program": "our DFT code", "energy_above_hull_meV_per_atom": 33, "magnetic_order": "none"}, "notes_on_the_results": {"notes": ["Within 1.5 eV of the Fermi level the density of states, per eV and atom and averaged over about 0.1 eV, is highest (0.50) at −0.55 eV. Within 1.5 eV of the Fermi level it is lowest (0.29) at +0.65 eV.", "The rest of the states lies in shells that aren't named, such as most elements' outer s, or in no orbital, as between the atoms. At the Fermi level it is so large that the named shells are a poor description. Most metals' empty p shells aren't projected on, so their neighbours' counts and shares take in part of that weight."]}, "run_times": {"this_property": ["Our DFT code, r²SCAN single point with density of states, 2 runs (13 atoms, 7×7×7 k-mesh, 13×13×13 k-mesh for the density of states): 50 to 55 s each on 16 vCPUs (AMD EPYC).", "Of these, the runs added for the analysis of the shells (methods run: r²SCAN) used 15 vCPU-minutes.", "Of these, the runs added for the analysis of the Fermi level (methods run: r²SCAN) used 13 vCPU-minutes.", "A calculation may also rest on runs that weren't added for it."]}}